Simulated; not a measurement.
{"material": "amorphous Si₀.₉Ga₀.₁O₁.₄₂N₀.₃₅ on Ga₂AsSb", "family": "amorphous insulators on silicon, germanium and other cubic channels", "design": {"channel": "Ga2AsSb", "host": "Si", "guest": "Ga", "share": 0.1, "nitrogen": 0.2}, "what": "one periodic stack of amorphous Si₀.₉Ga₀.₁O₁.₄₂N₀.₃₅ and Ga₂AsSb(001), with two interfaces", "formula": "Ga54As20N24O93Sb20Si54", "method": "A stack is periodic, with two abrupt interfaces on Ga₂AsSb(001), and has no native oxide, interlayer, hydrogen or fixed charge. Both of the channel's faces end in Ga. The insulator has just enough extra anions to take the electrons of the faces' cut bonds. The channel is an unstrained, ordered cell of eight atoms, and not a random alloy. The insulator was melted and quenched between the faces by the learned potential PET-MAD, with every mass set to 25 u, under restraints that keep the channel whole, its back bonds free of anions, the anions apart and the film unpolarised. Then r²SCAN relaxed it for up to about eight steps at one k-point, with the channel's inner planes held, and lined up the two sides by the potentials at their atoms. The insulator's edges are medians over 5 cells of the glass alone, which PET-MAD quenched and r²SCAN relaxed. They are from PBE0 with 1/ε∞ of exact exchange, in one snapshot of PET-MAD's zero-point and 300 K vibrations. The channel's edges are HSE06's at r²SCAN's lattice, with the valence edge raised as spin–orbit coupling raises r²SCAN's. The code is our DFT code, but for the channel's lattice and spin–orbit shift and the glass's ε∞, which are VASP's.", "check_against_measurements": {"summary": "This method failed its check, against internal photoemission from one group on 12 channels and photoemission from seven groups on silicon. Between channels, a change in the insulator's conduction edge over the channel's valence edge was 0.68 eV off (root mean square), where 0.5 was allowed and predicting no change gives 0.70. A change of insulator was 0.69 eV off for electrons, against 0.64, and 0.87 for holes, against 0.92. Without silica, both were about twice as far off as predicting no change. Against internal photoemission, the conduction edges of insulators other than silica lay 0.5 eV too low on silicon, on average, and 0.5 eV too high on germanium. Barriers for holes were 0.7 eV too high on average, and Al₂O₃'s and HfO₂'s on silicon 0.9 to 2.3 eV too high. Nine of the alloy channels weren't compared, SiGe among them. The channel's gap, which the barrier for electrons subtracts, is unchecked, as are the density, the permittivity and the bonds.", "properties": {}}, "caveats": ["The potential feels no long-range field, and it sets where the ions near the interface end up, and so the interface's dipole. Melting eight pairs again in r²SCAN moved their mean barriers by up to 0.7 eV, and the standard errors leave that out.", "A stack has a gap if r²SCAN gives it over 0.3 eV at its one k-point. The others are averaged in, and the mean is unsound if they are the majority.", "By our own rule, a cell is partly crystallised if its cations' strongest Bragg peak is over half a perfect crystal's. Glassy ones have 0.15 to 0.4 of it, and some lie between.", "The hybrid's gaps of these glasses can miss those of real films by about 2 eV either way. Silica's is 9.9 eV against a measured 8.9 (Afanas'ev and Stesmans, 2000)."], "this_stack": {"electron_barrier_ev": null, "hole_barrier_ev": null, "r2scan_gap_at_one_k_point_ev": 0.104}, "mean_of_all_stacks": {"electron_barrier_ev": null, "hole_barrier_ev": null, "percent_with_a_gap": 40.0}, "partly_crystallised": false, "strongest_bragg_peak_of_the_cations": 0.151, "mean_atom_of_the_channel_faces": {"bonds_to_insulator_anions": 1.688, "bonds_to_insulator_cations": 0.25, "bonds_along_the_face": 0.125, "share_with_under_four_bonds": 0.25}, "largest_force_left_ev_angstrom": 0.023, "quench_ps": 13.8, "structure_from_learned_potential": {"lattice_angstrom": [[11.814, 0.0, 0.0], [0.0, 11.814, 0.0], [0.0, 0.0, 34.293]], "sites_fractional": [["Ga", 0.9706, 0.9421, 0.4453], ["Ga", 0.269, 0.286, 0.4231], ["Ga", 0.0174, 0.562, 0.4488], ["Ga", 0.1876, 0.7085, 0.4398], ["Ga", 0.5664, 0.0438, 0.4359], ["Ga", 0.7285, 0.2442, 0.4098], ["Ga", 0.4747, 0.4721, 0.4238], ["Ga", 0.7693, 0.7944, 0.427], ["As", 0.1205, 0.3942, 0.3892], ["Sb", 0.3914, 0.1226, 0.3913], ["As", 0.109, 0.8623, 0.3935], ["Sb", 0.3614, 0.6349, 0.391], ["As", 0.6119, 0.3798, 0.3775], ["Sb", 0.8966, 0.1175, 0.3909], ["As", 0.6305, 0.8926, 0.3874], ["Sb", 0.8688, 0.6217, 0.3922], ["Ga", 0.0188, 0.2553, 0.3469], ["Ga", 0.2417, 0.9992, 0.3501], ["Ga", 0.0031, 0.7441, 0.3466], ["Ga", 0.2399, 0.5043, 0.3453], ["Ga", 0.5039, 0.2401, 0.3413], ["Ga", 0.7521, 0.0103, 0.3445], ["Ga", 0.5074, 0.7538, 0.3474], ["Ga", 0.7413, 0.5049, 0.3433], ["As", 0.125, 0.125, 0.3014], ["Sb", 0.375, 0.375, 0.3014], ["As", 0.125, 0.625, 0.3014], ["Sb", 0.375, 0.875, 0.3014], ["As", 0.625, 0.125, 0.3014], ["Sb", 0.875, 0.375, 0.3014], ["As", 0.625, 0.625, 0.3014], ["Sb", 0.875, 0.875, 0.3014], ["Ga", 0.0087, 0.0, 0.2584], ["Ga", 0.2413, 0.25, 0.2584], ["Ga", 0.0087, 0.5, 0.2584], ["Ga", 0.2413, 0.75, 0.2584], ["Ga", 0.5087, 0.0, 0.2584], ["Ga", 0.7413, 0.25, 0.2584], ["Ga", 0.5087, 0.5, 0.2584], ["Ga", 0.7413, 0.75, 0.2584], ["As", 0.125, 0.375, 0.2153], ["Sb", 0.375, 0.125, 0.2153], ["As", 0.125, 0.875, 0.2153], ["Sb", 0.375, 0.625, 0.2153], ["As", 0.625, 0.375, 0.2153], ["Sb", 0.875, 0.125, 0.2153], ["As", 0.625, 0.875, 0.2153], ["Sb", 0.875, 0.625, 0.2153], ["Ga", 0.0087, 0.25, 0.1722], ["Ga", 0.2413, 0.0, 0.1722], ["Ga", 0.0087, 0.75, 0.1722], ["Ga", 0.2413, 0.5, 0.1722], ["Ga", 0.5087, 0.25, 0.1722], ["Ga", 0.7413, 0.0, 0.1722], ["Ga", 0.5087, 0.75, 0.1722], ["Ga", 0.7413, 0.5, 0.1722], ["As", 0.125, 0.125, 0.1292], ["Sb", 0.375, 0.375, 0.1292], ["As", 0.125, 0.625, 0.1292], ["Sb", 0.375, 0.875, 0.1292], ["As", 0.625, 0.125, 0.1292], ["Sb", 0.875, 0.375, 0.1292], ["As", 0.625, 0.625, 0.1292], ["Sb", 0.875, 0.875, 0.1292], ["Ga", 0.0057, 0.006, 0.0855], ["Ga", 0.2346, 0.2559, 0.0866], ["Ga", 0.0059, 0.5088, 0.0886], ["Ga", 0.2503, 0.7401, 0.0883], ["Ga", 0.5054, 0.0105, 0.0857], ["Ga", 0.742, 0.2464, 0.0838], ["Ga", 0.5129, 0.4969, 0.0851], ["Ga", 0.7402, 0.7538, 0.0873], ["As", 0.1241, 0.3914, 0.0463], ["Sb", 0.3686, 0.1403, 0.041], ["As", 0.1359, 0.8729, 0.0504], ["Sb", 0.3871, 0.6285, 0.0411], ["As", 0.6132, 0.3627, 0.0401], ["Sb", 0.8909, 0.1408, 0.0361], ["As", 0.6332, 0.8898, 0.0451], ["Sb", 0.8846, 0.6406, 0.0457], ["Ga", 0.9923, 0.3167, 0.9965], ["Ga", 0.257, 0.9803, 0.0076], ["Ga", 0.0605, 0.7352, 0.0049], ["Ga", 0.2459, 0.5026, 0.0009], ["Ga", 0.4474, 0.2758, 0.9862], ["Ga", 0.7402, 0.0175, 0.0006], ["Ga", 0.5015, 0.7874, 0.0041], ["Ga", 0.7537, 0.4877, 0.0135], ["O", 0.2594, 0.3896, 0.5293], ["Si", 0.5056, 0.4218, 0.814], ["Si", 0.3345, 0.7467, 0.8767], ["Ga", 0.031, 0.8958, 0.8085], ["O", 0.7388, 0.8623, 0.5473], ["O", 0.1446, 0.6099, 0.9783], ["O", 0.8463, 0.9476, 0.7604], ["Si", 0.2179, 0.2539, 0.7083], ["O", 0.6163, 0.9881, 0.7694], ["N", 0.7667, 0.3606, 0.766], ["Si", 0.5944, 0.4875, 0.4972], ["Si", 0.1364, 0.368, 0.6286], ["N", 0.2459, 0.1131, 0.7077], ["Si", 0.2933, 0.0635, 0.5333], ["N", 0.0607, 0.0064, 0.4838], ["O", 0.377, 0.9017, 0.6076], ["O", 0.1803, 0.5582, 0.7636], ["O", 0.2681, 0.6282, 0.8762], ["O", 0.5941, 0.3502, 0.5011], ["O", 0.9498, 0.8895, 0.5382], ["Ga", 0.7856, 0.0542, 0.9114], ["Ga", 0.1427, 0.9908, 0.6942], ["O", 0.9682, 0.4774, 0.7771], ["O", 0.1892, 0.0278, 0.6339], ["O", 0.318, 0.8008, 0.7613], ["O", 0.0074, 0.225, 0.4722], ["O", 0.0618, 0.7046, 0.8906], ["O", 0.3438, 0.7139, 0.688], ["Si", 0.3652, 0.1185, 0.8233], ["O", 0.4022, 0.0851, 0.6519], ["Si", 0.5095, 0.5492, 0.6937], ["O", 0.9207, 0.5118, 0.4869], ["Si", 0.3546, 0.4272, 0.5003], ["Si", 0.2912, 0.8859, 0.797], ["O", 0.0604, 0.5589, 0.838], ["Si", 0.463, 0.1332, 0.9039], ["O", 0.0263, 0.1257, 0.8611], ["Si", 0.6688, 0.4497, 0.7457], ["Si", 0.9972, 0.6841, 0.8496], ["Si", 0.7199, 0.8783, 0.5946], ["O", 0.8818, 0.4216, 0.9782], ["Si", 0.2103, 0.7052, 0.671], ["O", 0.3912, 0.4966, 0.7054], ["N", 0.494, 0.1658, 0.8059], ["Si", 0.803, 0.2293, 0.7837], ["O", 0.7461, 0.9121, 0.8916], ["Si", 0.5875, 0.6619, 0.615], ["N", 0.4554, 0.5229, 0.5144], ["O", 0.8722, 0.5112, 0.5658], ["O", 0.365, 0.1142, 0.8707], ["O", 0.3216, 0.0991, 0.5785], ["Si", 0.4278, 0.6316, 0.5475], ["O", 0.9286, 0.625, 0.6329], ["O", 0.8426, 0.5032, 0.9025], ["O", 0.4111, 0.088, 0.5102], ["N", 0.3641, 0.3858, 0.4541], ["O", 0.5865, 0.3413, 0.8414], ["N", 0.8533, 0.7029, 0.8605], ["Si", 0.3258, 0.0261, 0.618], ["O", 0.209, 0.6971, 0.6239], ["Si", 0.4819, 0.8631, 0.5781], ["N", 0.9002, 0.2858, 0.8171], ["Si", 0.3706, 0.3838, 0.9222], ["O", 0.3937, 0.9318, 0.7064], ["O", 0.0961, 0.3066, 0.9577], ["O", 0.2678, 0.9242, 0.5336], ["O", 0.3816, 0.8962, 0.9904], ["O", 0.6974, 0.7963, 0.747], ["N", 0.8287, 0.8371, 0.6273], ["O", 0.9353, 0.0162, 0.9237], ["N", 0.6494, 0.1769, 0.4494], ["Si", 0.3154, 0.8226, 0.7147], ["Si", 0.9669, 0.5361, 0.599], ["O", 0.9142, 0.1163, 0.5316], ["Si", 0.4995, 0.0585, 0.7719], ["N", 0.2445, 0.3758, 0.8981], ["O", 0.6272, 0.145, 0.5261], ["O", 0.2204, 0.4675, 0.6071], ["O", 0.3764, 0.3789, 0.8136], ["O", 0.0963, 0.7871, 0.952], ["Si", 0.3816, 0.0666, 0.6987], ["Si", 0.6923, 0.6786, 0.725], ["Si", 0.8429, 0.8277, 0.5178], ["O", 0.0863, 0.0321, 0.5676], ["N", 0.2454, 0.3344, 0.7466], ["Si", 0.7811, 0.5783, 0.8681], ["O", 0.8225, 0.0101, 0.6848], ["O", 0.8229, 0.189, 0.8855], ["O", 0.4593, 0.0181, 0.9302], ["N", 0.843, 0.8629, 0.4684], ["O", 0.0107, 0.4259, 0.6227], ["Si", 0.0875, 0.1001, 0.6086], ["Si", 0.6699, 0.2361, 0.4942], ["O", 0.5583, 0.6589, 0.7181], ["O", 0.5543, 0.4344, 0.7713], ["N", 0.1825, 0.8392, 0.6938], ["O", 0.1556, 0.5922, 0.6875], ["N", 0.309, 0.8335, 0.9173], ["Si", 0.0045, 0.0117, 0.5301], ["O", 0.9417, 0.6338, 0.953], ["O", 0.2573, 0.1948, 0.8105], ["Si", 0.299, 0.7892, 0.5265], ["Si", 0.1075, 0.3678, 0.9163], ["Si", 0.003, 0.0055, 0.8834], ["Si", 0.4225, 0.8899, 0.9428], ["O", 0.7329, 0.5722, 0.7518], ["O", 0.0178, 0.0373, 0.72], ["O", 0.0042, 0.3246, 0.5381], ["O", 0.721, 0.6358, 0.6171], ["N", 0.4419, 0.7779, 0.5393], ["O", 0.2581, 0.7611, 0.4831], ["N", 0.9338, 0.9258, 0.8488], ["Ga", 0.1519, 0.2808, 0.5483], ["O", 0.9701, 0.054, 0.631], ["O", 0.4749, 0.1163, 0.7289], ["O", 0.1233, 0.9407, 0.8909], ["O", 0.7286, 0.5631, 0.9674], ["Si", 0.0925, 0.5079, 0.7927], ["O", 0.5829, 0.1449, 0.8791], ["Si", 0.5174, 0.5819, 0.8784], ["Si", 0.6, 0.2045, 0.8359], ["O", 0.6993, 0.0717, 0.9556], ["O", 0.6151, 0.4541, 0.7017], ["O", 0.653, 0.5935, 0.8836], ["Si", 0.2642, 0.3234, 0.7944], ["Si", 0.8427, 0.5587, 0.5225], ["O", 0.7308, 0.8573, 0.8185], ["O", 0.1657, 0.9425, 0.7935], ["O", 0.4555, 0.4846, 0.9062], ["Si", 0.8504, 0.9817, 0.6391], ["N", 0.1977, 0.1587, 0.5158], ["O", 0.466, 0.7085, 0.8822], ["Si", 0.07, 0.6427, 0.9337], ["Si", 0.1991, 0.5985, 0.5903], ["O", 0.0118, 0.328, 0.8857], ["O", 0.187, 0.1553, 0.4357], ["O", 0.7776, 0.6899, 0.688], ["O", 0.1884, 0.9901, 0.9611], ["O", 0.8429, 0.1556, 0.7466], ["O", 0.7458, 0.0122, 0.6085], ["Ga", 0.2369, 0.4849, 0.7155], ["O", 0.4983, 0.5446, 0.8338], ["O", 0.5241, 0.6013, 0.5788], ["O", 0.1653, 0.4035, 0.8168], ["Ga", 0.2, 0.4984, 0.8649], ["N", 0.4383, 0.2544, 0.9314], ["O", 0.7058, 0.5384, 0.5178], ["O", 0.7114, 0.1652, 0.8117], ["Si", 0.1174, 0.1377, 0.4751], ["O", 0.0881, 0.5091, 0.9167], ["O", 0.0695, 0.596, 0.575], ["N", 0.1792, 0.347, 0.6753], ["O", 0.0322, 0.7439, 0.8094], ["N", 0.283, 0.6511, 0.5533], ["Si", 0.539, 0.0414, 0.5192], ["O", 0.348, 0.4111, 0.9709], ["O", 0.536, 0.9787, 0.561], ["O", 0.8599, 0.6942, 0.5226], ["Si", 0.8185, 0.6989, 0.643], ["Si", 0.8491, 0.5311, 0.948], ["O", 0.3082, 0.8173, 0.8376], ["O", 0.5684, 0.9652, 0.4816], ["Si", 0.7212, 0.9004, 0.7745], ["Si", 0.9355, 0.2314, 0.8627], ["N", 0.3821, 0.9976, 0.7953], ["O", 0.7993, 0.5011, 0.8298], ["N", 0.1304, 0.2389, 0.6031], ["Si", 0.1775, 0.8888, 0.93], ["N", 0.5907, 0.8081, 0.6054], ["Si", 0.8616, 0.4182, 0.799], ["O", 0.5213, 0.5991, 0.6497], ["O", 0.5272, 0.8045, 0.9518], ["Si", 0.8116, 0.8495, 0.8568], ["Si", 0.8844, 0.0384, 0.7263], ["O", 0.8005, 0.2802, 0.5004], ["Si", 0.9292, 0.2424, 0.5115], ["O", 0.5937, 0.5285, 0.4525]]}, "structure_after_r2scan": {"lattice_angstrom": [[11.814, 0.0, 0.0], [0.0, 11.814, 0.0], [0.0, 0.0, 34.293]], "sites_fractional": [["Ga", 0.9548, 0.9335, 0.4454], ["Ga", 0.2566, 0.2767, 0.425], ["Ga", 0.0012, 0.5745, 0.4589], ["Ga", 0.1802, 0.7061, 0.4394], ["Ga", 0.562, 0.0277, 0.4365], ["Ga", 0.722, 0.2371, 0.411], ["Ga", 0.465, 0.4618, 0.4251], ["Ga", 0.7579, 0.7823, 0.4269], ["As", 0.1198, 0.3838, 0.3851], ["Sb", 0.3851, 0.1112, 0.3914], ["As", 0.099, 0.8568, 0.3941], ["Sb", 0.3559, 0.6288, 0.3923], ["As", 0.6061, 0.3738, 0.3788], ["Sb", 0.892, 0.1136, 0.3923], ["As", 0.6244, 0.8851, 0.3852], ["Sb", 0.8665, 0.6108, 0.3923], ["Ga", 0.0136, 0.2485, 0.3461], ["Ga", 0.2343, 0.9927, 0.3506], ["Ga", 0.9986, 0.7384, 0.3467], ["Ga", 0.2387, 0.5025, 0.3446], ["Ga", 0.4976, 0.2344, 0.3422], ["Ga", 0.7494, 0.0091, 0.3449], ["Ga", 0.5006, 0.7457, 0.3471], ["Ga", 0.7356, 0.4995, 0.3439], ["As", 0.125, 0.125, 0.3014], ["Sb", 0.375, 0.375, 0.3014], ["As", 0.125, 0.625, 0.3014], ["Sb", 0.375, 0.875, 0.3014], ["As", 0.625, 0.125, 0.3014], ["Sb", 0.875, 0.375, 0.3014], ["As", 0.625, 0.625, 0.3014], ["Sb", 0.875, 0.875, 0.3014], ["Ga", 0.0087, 0.0, 0.2584], ["Ga", 0.2413, 0.25, 0.2584], ["Ga", 0.0087, 0.5, 0.2584], ["Ga", 0.2413, 0.75, 0.2584], ["Ga", 0.5087, 0.0, 0.2584], ["Ga", 0.7413, 0.25, 0.2584], ["Ga", 0.5087, 0.5, 0.2584], ["Ga", 0.7413, 0.75, 0.2584], ["As", 0.125, 0.375, 0.2153], ["Sb", 0.375, 0.125, 0.2153], ["As", 0.125, 0.875, 0.2153], ["Sb", 0.375, 0.625, 0.2153], ["As", 0.625, 0.375, 0.2153], ["Sb", 0.875, 0.125, 0.2153], ["As", 0.625, 0.875, 0.2153], ["Sb", 0.875, 0.625, 0.2153], ["Ga", 0.0087, 0.25, 0.1722], ["Ga", 0.2413, 0.0, 0.1722], ["Ga", 0.0087, 0.75, 0.1722], ["Ga", 0.2413, 0.5, 0.1722], ["Ga", 0.5087, 0.25, 0.1722], ["Ga", 0.7413, 0.0, 0.1722], ["Ga", 0.5087, 0.75, 0.1722], ["Ga", 0.7413, 0.5, 0.1722], ["As", 0.125, 0.125, 0.1292], ["Sb", 0.375, 0.375, 0.1292], ["As", 0.125, 0.625, 0.1292], ["Sb", 0.375, 0.875, 0.1292], ["As", 0.625, 0.125, 0.1292], ["Sb", 0.875, 0.375, 0.1292], ["As", 0.625, 0.625, 0.1292], ["Sb", 0.875, 0.875, 0.1292], ["Ga", 0.0064, 0.0046, 0.0853], ["Ga", 0.236, 0.2537, 0.0861], ["Ga", 0.0072, 0.5074, 0.0881], ["Ga", 0.2509, 0.7391, 0.0875], ["Ga", 0.5071, 0.0082, 0.0853], ["Ga", 0.7413, 0.2458, 0.0836], ["Ga", 0.5129, 0.4957, 0.0847], ["Ga", 0.7432, 0.751, 0.087], ["As", 0.1235, 0.3873, 0.0457], ["Sb", 0.3671, 0.1339, 0.0398], ["As", 0.1314, 0.8662, 0.0488], ["Sb", 0.3848, 0.6233, 0.0398], ["As", 0.6097, 0.3585, 0.0398], ["Sb", 0.8901, 0.1389, 0.0362], ["As", 0.6329, 0.8842, 0.0449], ["Sb", 0.8847, 0.6358, 0.0438], ["Ga", 0.9897, 0.3126, 0.9961], ["Ga", 0.2559, 0.9718, 0.0064], ["Ga", 0.0592, 0.7268, 0.0017], ["Ga", 0.2443, 0.4956, 0.9992], ["Ga", 0.4407, 0.2684, 0.9844], ["Ga", 0.7413, 0.0118, 0.0012], ["Ga", 0.5017, 0.7806, 0.0035], ["Ga", 0.7508, 0.4823, 0.0128], ["O", 0.238, 0.3745, 0.5274], ["Si", 0.4985, 0.4036, 0.8123], ["Si", 0.33, 0.7319, 0.8767], ["Ga", 0.0225, 0.8796, 0.8066], ["O", 0.7249, 0.8527, 0.5475], ["O", 0.1401, 0.5987, 0.9763], ["O", 0.8312, 0.9193, 0.7588], ["Si", 0.2054, 0.2315, 0.7081], ["O", 0.6058, 0.9676, 0.7675], ["N", 0.7632, 0.3385, 0.7647], ["Si", 0.5792, 0.4713, 0.4987], ["Si", 0.1213, 0.3484, 0.6287], ["N", 0.2329, 0.0905, 0.7079], ["Si", 0.2781, 0.0447, 0.5334], ["N", 0.0504, 0.9916, 0.4831], ["O", 0.3612, 0.8833, 0.607], ["O", 0.1765, 0.5403, 0.7629], ["O", 0.2617, 0.6143, 0.8795], ["O", 0.5792, 0.3337, 0.499], ["O", 0.939, 0.8709, 0.5365], ["Ga", 0.7869, 0.0381, 0.9117], ["Ga", 0.1315, 0.9664, 0.6944], ["O", 0.9645, 0.4569, 0.7758], ["O", 0.1739, 0.0082, 0.6334], ["O", 0.3104, 0.7802, 0.7615], ["O", 0.9944, 0.2098, 0.4722], ["O", 0.0546, 0.6926, 0.8882], ["O", 0.3329, 0.6886, 0.6893], ["Si", 0.3582, 0.1001, 0.8233], ["O", 0.3877, 0.0647, 0.6518], ["Si", 0.5009, 0.5231, 0.6938], ["O", 0.9033, 0.4995, 0.49], ["Si", 0.3383, 0.4131, 0.5009], ["Si", 0.2824, 0.8669, 0.7967], ["O", 0.0568, 0.5457, 0.8362], ["Si", 0.4581, 0.1206, 0.9033], ["O", 0.0234, 0.1105, 0.8597], ["Si", 0.6642, 0.4253, 0.7439], ["Si", 0.9898, 0.67, 0.8472], ["Si", 0.7047, 0.8634, 0.5951], ["O", 0.8784, 0.4154, 0.9778], ["Si", 0.2001, 0.6812, 0.6718], ["O", 0.3823, 0.4676, 0.7037], ["N", 0.4871, 0.146, 0.8054], ["Si", 0.7977, 0.2085, 0.7838], ["O", 0.7474, 0.8943, 0.8942], ["Si", 0.5747, 0.6452, 0.616], ["N", 0.4405, 0.5048, 0.5158], ["O", 0.8564, 0.4991, 0.5688], ["O", 0.3594, 0.0999, 0.8708], ["O", 0.3075, 0.0809, 0.5784], ["Si", 0.413, 0.615, 0.5488], ["O", 0.9137, 0.6088, 0.6363], ["O", 0.8368, 0.4906, 0.9017], ["O", 0.395, 0.064, 0.509], ["N", 0.3517, 0.3751, 0.4542], ["O", 0.578, 0.324, 0.8403], ["N", 0.8463, 0.6877, 0.8583], ["Si", 0.3106, 0.0077, 0.6179], ["O", 0.1997, 0.676, 0.6246], ["Si", 0.4678, 0.8457, 0.5785], ["N", 0.8953, 0.2669, 0.8164], ["Si", 0.3652, 0.3721, 0.9203], ["O", 0.3817, 0.9091, 0.7053], ["O", 0.0934, 0.2993, 0.9576], ["O", 0.2497, 0.9059, 0.5342], ["O", 0.3801, 0.886, 0.9899], ["O", 0.6783, 0.7646, 0.7541], ["N", 0.8144, 0.8213, 0.627], ["O", 0.9376, 0.002, 0.9231], ["N", 0.6396, 0.162, 0.4481], ["Si", 0.3048, 0.7996, 0.715], ["Si", 0.9522, 0.5215, 0.602], ["O", 0.8985, 0.0965, 0.5297], ["Si", 0.4897, 0.0385, 0.7716], ["N", 0.2389, 0.3643, 0.8968], ["O", 0.6092, 0.1286, 0.5247], ["O", 0.2043, 0.4468, 0.6063], ["O", 0.3696, 0.3604, 0.8112], ["O", 0.0954, 0.7759, 0.9496], ["Si", 0.3689, 0.0442, 0.6987], ["Si", 0.679, 0.6569, 0.7267], ["Si", 0.8267, 0.8147, 0.5182], ["O", 0.0713, 0.0159, 0.5672], ["N", 0.2331, 0.3128, 0.7461], ["Si", 0.7764, 0.5622, 0.8662], ["O", 0.8065, 0.9935, 0.6848], ["O", 0.8204, 0.1719, 0.8852], ["O", 0.4564, 0.0078, 0.9306], ["N", 0.8298, 0.8497, 0.4682], ["O", 0.9961, 0.4085, 0.6239], ["Si", 0.0718, 0.0815, 0.6087], ["Si", 0.6552, 0.2197, 0.4937], ["O", 0.5461, 0.6301, 0.7203], ["O", 0.5502, 0.4124, 0.7699], ["N", 0.1721, 0.8149, 0.6938], ["O", 0.1458, 0.5655, 0.6866], ["N", 0.3086, 0.822, 0.9166], ["Si", 0.992, 0.9944, 0.5295], ["O", 0.9377, 0.6248, 0.9511], ["O", 0.2501, 0.1763, 0.8107], ["Si", 0.285, 0.7718, 0.5277], ["Si", 0.1026, 0.3553, 0.9152], ["Si", 0.0015, 0.9905, 0.882], ["Si", 0.4208, 0.879, 0.9423], ["O", 0.7294, 0.547, 0.7493], ["O", 0.0042, 0.0058, 0.7197], ["O", 0.9874, 0.3063, 0.5383], ["O", 0.7084, 0.6203, 0.6175], ["N", 0.4275, 0.7604, 0.5399], ["O", 0.2509, 0.7452, 0.4834], ["N", 0.9296, 0.9104, 0.8481], ["Ga", 0.1356, 0.263, 0.5486], ["O", 0.9544, 0.0361, 0.6306], ["O", 0.4622, 0.0946, 0.7285], ["O", 0.1233, 0.9277, 0.8889], ["O", 0.7247, 0.5564, 0.9666], ["Si", 0.0877, 0.4895, 0.7917], ["O", 0.5772, 0.1302, 0.8786], ["Si", 0.512, 0.5663, 0.8756], ["Si", 0.593, 0.1873, 0.8351], ["O", 0.7006, 0.0601, 0.9557], ["O", 0.6076, 0.4289, 0.7002], ["O", 0.6473, 0.5758, 0.8804], ["Si", 0.2558, 0.304, 0.794], ["Si", 0.8237, 0.5447, 0.526], ["O", 0.7197, 0.8519, 0.8212], ["O", 0.1579, 0.9243, 0.7918], ["O", 0.4513, 0.471, 0.9043], ["Si", 0.8346, 0.9654, 0.6393], ["N", 0.1853, 0.1429, 0.5156], ["O", 0.4619, 0.6932, 0.8799], ["Si", 0.0653, 0.6309, 0.9311], ["Si", 0.1844, 0.5795, 0.5908], ["O", 0.0063, 0.3128, 0.8854], ["O", 0.1735, 0.1471, 0.4351], ["O", 0.7576, 0.6832, 0.6888], ["O", 0.1876, 0.9791, 0.9597], ["O", 0.8373, 0.1305, 0.7478], ["O", 0.7297, 0.9969, 0.609], ["Ga", 0.2294, 0.4628, 0.7157], ["O", 0.4895, 0.5276, 0.8314], ["O", 0.5083, 0.5849, 0.5802], ["O", 0.1587, 0.3861, 0.8162], ["Ga", 0.1931, 0.4873, 0.8642], ["N", 0.4324, 0.2429, 0.9303], ["O", 0.6889, 0.5178, 0.5211], ["O", 0.7049, 0.1465, 0.8116], ["Si", 0.1056, 0.1241, 0.475], ["O", 0.0814, 0.4968, 0.9148], ["O", 0.0532, 0.5815, 0.5771], ["N", 0.1667, 0.322, 0.6744], ["O", 0.0213, 0.7279, 0.8064], ["N", 0.2672, 0.6328, 0.5534], ["Si", 0.5237, 0.0222, 0.5189], ["O", 0.3445, 0.4018, 0.9693], ["O", 0.5213, 0.9611, 0.5608], ["O", 0.8371, 0.6803, 0.5223], ["Si", 0.803, 0.6848, 0.6442], ["Si", 0.8441, 0.5229, 0.9468], ["O", 0.2967, 0.7977, 0.8373], ["O", 0.5585, 0.9469, 0.4813], ["Si", 0.7076, 0.8786, 0.7759], ["Si", 0.9321, 0.2151, 0.8621], ["N", 0.3735, 0.9784, 0.7956], ["O", 0.7973, 0.483, 0.8284], ["N", 0.1131, 0.2206, 0.6026], ["Si", 0.1769, 0.8786, 0.9283], ["N", 0.577, 0.7913, 0.6056], ["Si", 0.8573, 0.3983, 0.7976], ["O", 0.5124, 0.5803, 0.6508], ["O", 0.5261, 0.7944, 0.9511], ["Si", 0.8068, 0.8353, 0.8574], ["Si", 0.8712, 0.0132, 0.7263], ["O", 0.786, 0.2625, 0.4995], ["Si", 0.9142, 0.2244, 0.5114], ["O", 0.5808, 0.5194, 0.4547]]}, "definitions": "The barrier for holes is the channel's valence edge less the insulator's, and that for electrons is the insulator's conduction edge less the channel's. By our own rule, the glass's valence edge passes over one filled level for every 20 anions, which in oxides usually puts it 0.2 to 0.7 eV under the highest, and with nitrogen can put it further. Its conduction edge passes over up to as many empty levels that are spread over fewer than ten atoms.", "notes_on_the_results": {"why_null": "Most of this design's stacks have no gap, so charge can cross their interfaces and pin the line-up. The mean barriers are left null, as are those of each stack with no gap."}, "run_times": ["r²SCAN and HSE06 on the channel's crystal in our DFT code (8 atoms): 91 s on 16 vCPUs (AMD EPYC).", "melt, quench and vibrations of the glass with PET-MAD, 6 runs (119 atoms): 2,761 to 3,071 s each on 4 vCPUs (AMD EPYC).", "r²SCAN relaxation of the glass in our DFT code, 5 runs (119 atoms): 201 to 391 s each on 16 vCPUs (Intel Xeon).", "levels of the glass in our DFT code, once with HSE06 and twice with dielectric-dependent PBE0, 5 runs (119 atoms): 186 to 902 s each on 16 vCPUs (AMD EPYC, Intel Xeon).", "r²SCAN relaxation of the glass in our DFT code, with no result: 1,004 s on 16 vCPUs (Intel Xeon).", "melt and quench of the insulator on the channel with PET-MAD, 10 runs (265 atoms): 810 to 1,502 s each on 16 vCPUs (AMD EPYC, Intel Xeon).", "r²SCAN relaxation of the stack in our DFT code, 10 runs (265 atoms): 335 to 1,090 s each on 16 vCPUs (AMD EPYC, Intel Xeon)."]}